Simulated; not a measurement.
{"formula": "ZnSeO3", "space_group": "Pnma", "property": "point defect", "of": {"defect": "N on O's site", "site": ["O", "8d", 0.1878, 0.0777, 0.3679]}, "method": {"name": "HSE06 supercell at one k-point, with the atoms held where r²SCAN left them after a search in PBEsol, and corrected for its size", "program": "VASP 6.6.1, with our DFT code for the band gap and the permittivities, and pydefect 0.10.1 for the correction"}, "notes": ["Each charge's spin was chosen at a k-point that splits degenerate levels, and in PBEsol unless another came close there, so a higher one may be the true one. Only the nearest neighbours are listed, so longer bonds may be left out.", "The remaining notes are on the crystal's structure and ground state.", "A real form can lie above another if it is made at high pressure or temperature. DFT can also misrank two forms, as r²SCAN puts rutile above anatase, and hcp Co above bcc.", "The gap in r²SCAN is typically 20 to 30% too narrow, by our tests."], "caution": "Some of these results are doubtful; see the notes after them.", "structure": {"cell": {"a": 5.929, "b": 7.661, "c": 5.046}, "sites": [["Zn", "4a", 0, 0, 0], ["Se", "4c", 0.0271, 0.25, 0.484], ["O", "4c", 0.0743, 0.25, 0.8203], ["O", "8d", 0.1878, 0.0777, 0.3679]], "relaxed_in": "r²SCAN", "starting_structure": "a calculated one from the Materials Project"}, "values": {"host_band_gap_eV": 5.18, "stable_charges": null, "transition_levels": [{"charges": "+3/+2", "above_valence_band_eV": 0.86, "below_conduction_band_eV": 4.31}, {"charges": "+2/0", "above_valence_band_eV": null, "below_conduction_band_eV": null}, {"charges": "0/-1", "above_valence_band_eV": 1.74, "below_conduction_band_eV": 3.43}]}, "ground_state": {"method": "r²SCAN", "program": "our DFT code", "energy_above_hull_meV_per_atom": 44, "magnetic_order": "none"}, "notes_on_the_results": {"notes": ["Charges from +3 to −1 were calculated, in a supercell of 80 atoms whose images lie 10.1 Å apart. There, at one mean-value k-point, away from Γ, VASP relaxed 17 defect structures with PBEsol, and then, with r²SCAN, the best at each charge that the defect held. A relaxation stops, often at its first step in the second functional, once it is predicted to gain under 4 meV more in the first or 8 meV in the second, and that gain is counted. One that runs out of steps may have up to 50 meV left. The size correction (after Kumagai and Oba) uses a static permittivity of 10 to 21 by axis. Of two sites it is on the one that is lowest at a charge of −1, by 0.00 eV in PBEsol. Its other charges were started only there, and on another site its levels may differ.", "VASP then ran HSE06 on five of the defect's structures and on the perfect cell, with the atoms held. Those are the states that were stable in r²SCAN or might become so, and the hybrid hasn't tested any other charge. The valence-band top is the perfect cell's highest level, moved by r²SCAN's step from its k-point to the true top, and the gap of 5.2 eV is HSE06's by our DFT code.", "The study in r²SCAN has these doubts. The closed shell at a charge of +1 came out unstable beside a stable open one, from whose structure it wasn't started. So a lower form or spin of it may have been missed, and its energy and levels aren't settled. The hybrid ran only on its structures, so a level beside a charge of +1 isn't settled here either.", "As the Fermi level rises through the gap, the defect's charge seems to go from +3 to +2, then 0, then −1. (+3/+2) lies 0.86 eV above the valence-band top and 4.31 eV below the conduction-band bottom. (+2/0) isn't settled, and came out 1.02 eV above the valence-band top and 4.16 eV below the conduction-band bottom. It takes more than one electron at once (negative U), and there the charge +1 lies 0.24 eV higher. (0/−1) lies 1.74 eV above the valence-band top and 3.43 eV below the conduction-band bottom.", "Counting from the valence-band top, the study from r²SCAN's energies, in the same gap, has (+3/+2) at 0.86 eV; (+2/0) at 0.89 eV; (0/−1) at 1.72 eV. Not all of that study's levels are settled.", "At a charge of −1, it has 1 Se at 1.71 Å and 2 Zn at 1.97 to 2.05 Å, where O had 1 Se at 1.73 Å and 2 Zn at 2.06 to 2.25 Å. At a charge of 0, with one unpaired electron and 77% of the atoms' spin on one N, it has 1 Se at 1.82 Å and 2 Zn at 2.04 to 2.12 Å, where O had 1 Se at 1.73 Å and 2 Zn at 2.06 to 2.25 Å. At a charge of +2, with one unpaired electron and 88% of the atoms' spin on one N and one O, it has 1 O at 1.33 Å, 1 Se at 1.91 Å and 1 Zn at 2.13 Å, where O had 1 Se at 1.73 Å and 1 Zn at 2.06 Å, and lies 0.7 Å off the site, and one Se atom has moved 0.8 Å off its site. At a charge of +3, with two unpaired electrons and 80% of the atoms' spin on one N and one O, it has 1 O at 1.25 Å, where O had 1 Se at 1.73 Å and 1 Zn at 2.06 Å (of which 1 Zn is now 2.35 Å away and 1 Se is now 2.21 Å away), and lies 0.8 Å off the site, and one Se atom has moved 1.1 Å off its site.", "At a charge of +3, HSE06 leaves a force of 1.0 eV/Å, net of any in the perfect cell, on an atom, so that state might gain up to some tenths of an eV by relaxing.", "HSE06 often makes so wide a gap too narrow, by a few tenths of an eV or, in the widest, by over 2 eV, so levels may lie further from one edge or both than is given, and one just inside the true gap may be missed.", "The remaining notes are on the crystal's structure and ground state.", "The crystal lies 44 meV per atom above another structure of this formula, a measured one (COD 9017370) in space group Pbca."], "on_the_method": {"known_error": "Only two deep acceptors' levels were checked, which were 0.06 and 0.13 eV deeper than measured."}}, "run_times": {"this_property": ["Our DFT code, r²SCAN single point (20 atoms, 54 k-points): 9 s on 4 vCPUs (Intel Xeon 6975P-C).", "Our DFT code, HSE06 single point with band energies (20 atoms, 24 k-points, bands at 3 k-points): 77 s on 16 vCPUs (Intel Xeon).", "Our DFT code, r²SCAN single point with band energies (20 atoms, 96 k-points, bands at 4 k-points): 12 s on 4 vCPUs (Intel Xeon).", "Our DFT code, r²SCAN DFPT Γ-point phonons, permittivity and Born charges with their ground state (20 atoms, 54 k-points, further k-points of its own for the field's response): 56 s on 16 vCPUs (AMD EPYC).", "pydefect, finite-size charge corrections, 23 runs: 2 to 3 s each on 4 vCPUs, summing to 54 s.", "Its runs, timed or not, include those on the perfect crystal, and the semilocal search for the defect's structures."]}}